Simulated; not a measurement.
{"formula": "Ba4Te3Br2", "space_group": "C2/m", "property": "relaxed structure and formation energy", "method": {"name": "r²SCAN+rVV10", "program": "dft"}, "notes": ["A learned potential took the relaxation's first steps, and DFT finished it. No distortion of lower symmetry was looked for, except any that an order of spins or orbitals brings, so the crystal may be unstable against one.", "The values with spin–orbit coupling rest on a further run, with no atom moved. All the others leave it out.", "The hull is built from a list of measured and predicted phases of these elements, in the same method. Most of those were relaxed by a learned potential and then loosely by DFT, which in a few left the potential's cell as it was.", "A label such as Ba1 counts that element's sites, in the structure's order.", "The formation energy is relative to bcc Ba, trigonal Te and solid Br₂.", "Our list of phases has no other structure of this formula, so none was compared.", "The gap in r²SCAN+rVV10 is typically 20 to 30% too narrow, by our tests.", "With spin–orbit coupling a gap in r²SCAN+rVV10 is usually too narrow, so it needn't be nearer the real one than the gap without."], "values": {"formation_energy_eV_per_atom": -2.171, "energy_above_hull_meV_per_atom": 90, "cohesive_energy_eV_per_atom": 4.32, "band_gap_eV": 2.44, "gap_is_direct": false, "least_direct_gap_eV": 2.63, "density_g_per_cm3": 4.38, "volume_Å3_per_atom": 45.97, "magnetic_order": "none", "formation_energy_with_spin_orbit_eV_per_atom": -2.166, "band_gap_with_spin_orbit_eV": 2.22, "least_direct_gap_with_spin_orbit_eV": 2.44, "dimensions_of_bonding": 3, "is_polar": false, "nearest_neighbours_Å": {"Ba–Br": 3.27, "Ba–Te": 3.41}, "neighbours": {"Ba1": "3 Br (1 at 3.27 and 2 at 3.32 Å) and 3 Te (2 at 3.41 and 1 at 3.49 Å) [BaBr₃Te₃ octahedron, angles 76 to 108°]", "Ba2": "1 Br at 3.29 Å and 5 Te (2 at 3.47, 1 at 3.48 and 2 at 3.53 Å) [BaBrTe₅ octahedron, angles 84 to 96°]", "Te1": "6 Ba (2 at 3.49 and 4 at 3.53 Å)", "Te2": "5 Ba (2 at 3.41, 2 at 3.47 and 1 at 3.48 Å)", "Br": "4 Ba (1 at 3.27, 1 at 3.29 and 2 at 3.32 Å)"}, "lowest_mixture_of_other_formulas": [{"formula": "BaTe", "space_group": "Fm-3m", "share_of_atoms": 0.667, "formation_energy_eV_per_atom": -2.114, "structure_is_from": "the Materials Project"}, {"formula": "BaBr2", "space_group": "Pnma", "share_of_atoms": 0.333, "formation_energy_eV_per_atom": -2.556, "structure_is_from": "the Materials Project"}], "energy_above_that_mixture_meV_per_atom": 90}, "structure": {"cell": {"a": 16.484, "b": 4.931, "c": 12.484, "beta": 125.37}, "sites": [["Ba", "4i", 0.231, 0, 0.3042], ["Ba", "4i", 0.4067, 0, 0.1045], ["Te", "2a", 0, 0, 0], ["Te", "4i", 0.1822, 0, 0.7934], ["Br", "4i", 0.3655, 0, 0.6254]], "relaxed_in": "r²SCAN+rVV10", "before_relaxation": {"source": "a calculated one from the Alexandria database", "space_group": "C2/m", "cell": {"a": 16.742, "b": 4.969, "c": 12.601, "beta": 124.7}, "sites": [["Ba", "4i", 0.2276, 0, 0.3012], ["Ba", "4i", 0.4062, 0, 0.1062], ["Te", "2a", 0, 0, 0], ["Te", "4i", 0.1877, 0, 0.799], ["Br", "4i", 0.3667, 0, 0.6236]]}}, "notes_on_the_results": {"notes": ["Through its 3 Te and 3 Br, Ba1 shares edges with 9 Ba, and corners with 4 Ba (Ba–Br/Te–Ba 145 to 180°). Through its 5 Te and 1 Br, Ba2 shares edges with 10 Ba, and corners with 5 Ba (Ba–Br/Te–Ba 145 to 180°).", "No moments survive from a start with parallel spins.", "The band gap is indirect, from Γ to the zone-boundary point k = (1, 0, 0). The least direct gap lies at the zone-boundary point k = (1, 0, 0). Here k is in the reciprocal axes of the conventional cell."], "on_the_method": {"known_error": "On compounds with a large volume per atom in our tests, it missed measured formation enthalpies by 0.06 eV per atom and volumes by 1.7% on average. Its competing phases and elements may have used any of our builds. Put on one zero, their energies agreed within 0.13 meV per atom in nine of ten, but about one magnetic run in fifty ended in another state."}}, "run_times": {"relaxation_and_ground_state": ["The learned potential PET-MAD, first guess at the structure, which DFT may not use (9 atoms): 11 s on 4 vCPUs (AMD EPYC).", "r²SCAN+rVV10 single point, 2 runs (9 atoms, 24 k-points): 12 s and 18 s (spin-polarised) on 4 vCPUs (Intel Xeon).", "r²SCAN+rVV10 relaxation, 2 runs (9 atoms): 12 s (108 k-points, 2 steps) and 16 s (24 k-points, 7 steps) on 16 vCPUs (Intel Xeon).", "r²SCAN+rVV10 single point with band energies, 2 runs (9 atoms, 24 k-points): 8 s (bands at 75 k-points) and 11 s (bands at 45 k-points) on 16 vCPUs.", "r²SCAN+rVV10+SOC single point with band energies, 2 runs (9 atoms, 24 k-points): 7 s (bands at 10 k-points) and 24 s (with a search for the band edges over many further k-points) on 16 vCPUs.", "Together these used 24 vCPU-minutes."]}}